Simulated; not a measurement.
{"formula": "Ag2HgZnF6", "space_group": "P2_1/c", "property": "orbital make-up of the electronic states", "method": {"name": "r²SCAN, with Löwdin's projections of the states", "program": "our DFT code", "known_error": "In our tests on 61 crystals, our DFT code and VASP agreed within 0.05 eV on a centre and 1 point on a share nine times in ten, but another choice of orbitals often changes a share by 10 to 60% of itself, and typically moves a centre by 0.1 eV, or by 0.3 for an early metal's d and 0.7 for a metal's p."}, "notes": ["Our DFT code projects the states on free atoms' orbitals, made orthogonal by Löwdin's method, and our own script averages over energy, so counts and shares are approximate.", "A shell's centre is the mean energy of the middle 80% of its filled states, over all its element's atoms, and its marks are the means around their 10% and 90% points. Its count includes its share of the bonds, so a formally empty shell has one too.", "What a shell has below the lowest energy that is counted, as in the 2s bands of N, O and F, is left out, so its count can be short.", "In our tests against measurement (in arXiv:1505.05245 and arXiv:2007.11150), r²SCAN put the d states of Zn and Cd 1.6 to 3.2 eV too high.", "Energies are from the valence-band top, and states are counted down to −12 eV, or −17 for Hg 5d and Zn 3d. A shell may have gaps between its marks, so its centre is a mean and needn't be a level. Weight in a distant band can pull a mark far out, and the centre too.", "The shares of the highest filled and the lowest empty state are means over any states that are degenerate with them. Those within 0.3 eV can differ, since a flatter band nearby can outweigh that state.", "These states are calculated without spin–orbit coupling, which would split Hg 5d.", "The remaining notes are on the crystal's structure and ground state.", "r²SCAN puts Cu's and Ag's filled d levels too high, so such a compound's gap is typically 1 to 2 eV too narrow, and can close."], "caution": "Some of these results are doubtful; see the notes after them.", "structure": {"cell": {"a": 5.75, "b": 5.891, "c": 10.041, "beta": 125.04}, "sites": [["Ag", "4e", 0.2289, 0.0652, 0.7495], ["Hg", "2a", 0, 0, 0], ["Zn", "2d", 0.5, 0, 0.5], ["F", "4e", 0.1532, 0.1831, 0.4389], ["F", "4e", 0.2674, 0.7129, 0.4403], ["F", "4e", 0.3859, 0.0362, 0.2693]], "relaxed_in": "r²SCAN", "starting_structure": "a calculated one from the Alexandria database"}, "values": {"filled_shells": {"Ag 4d": {"electrons_per_atom": 10.0, "centre_eV": -0.61, "lower_mark_eV": -2.3, "upper_mark_eV": -0.1}, "Hg 5d": {"electrons_per_atom": 9.9, "centre_eV": -4.87, "lower_mark_eV": -6.3, "upper_mark_eV": -2.2}, "Zn 3d": {"electrons_per_atom": 9.9, "centre_eV": -3.94, "lower_mark_eV": -5.6, "upper_mark_eV": -2.0}, "F 2p": {"electrons_per_atom": 5.7, "centre_eV": -3.67, "lower_mark_eV": -5.8, "upper_mark_eV": -1.4}}, "shares_within_0.3_eV_of_the_valence_band_top_percent": {"Ag 4d": 80, "F 2p": 18, "the rest": 1}, "shares_within_0.3_eV_of_the_conduction_band_bottom_percent": {"F 2p": 8, "Ag 4d": 1, "the rest": 91}, "shares_of_the_highest_filled_state_percent": {"Ag 4d": 78, "F 2p": 21, "the rest": 1}, "shares_of_the_lowest_empty_state_percent": {"F 2p": 5, "Ag 4d": 1, "the rest": 94}}, "ground_state": {"method": "r²SCAN", "program": "our DFT code", "energy_above_hull_meV_per_atom": 20, "magnetic_order": "none"}, "notes_on_the_results": {"notes": ["The rest of the states lies in shells that aren't named, such as most elements' outer s, or in no orbital, as between the atoms. At the conduction-band bottom it is so large that the named shells are a poor description. Most metals' empty p shells aren't projected on, so their neighbours' counts and shares take in part of that weight."]}, "run_times": {"this_property": ["Our DFT code, r²SCAN single point with density of states (20 atoms, 100 k-points, 700-point k-mesh for the density of states): 50 s on 16 vCPUs (Intel Xeon)."]}}